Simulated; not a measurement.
{"formula": "LaMnRuSi2", "space_group": "I-4m2", "property": "band gap", "method": {"name": "HSE06, without phonons or spin–orbit coupling", "program": "dft", "known_error": "In our tests HSE06 closed several narrow gaps, of up to 0.3 eV, and an optical one of 0.75 eV. A zero can also be false where the real crystal has a lower symmetry."}, "notes": ["The remaining notes are on the crystal's structure and ground state.", "r²SCAN can give a metal moments that are too large, or that the real one lacks, and can choose the wrong order."], "structure": {"cell": {"a": 4.096, "c": 10.58}, "sites": [["La", "2a", 0, 0, 0], ["Mn", "2c", 0, 0.5, 0.25], ["Ru", "2d", 0, 0.5, 0.75], ["Si", "4e", 0, 0, 0.3732]], "relaxed_in": "r²SCAN", "starting_structure": "a calculated one from the Open Quantum Materials Database"}, "values": {"band_gap_eV": 0.0}, "ground_state": {"method": "r²SCAN", "program": "dft", "energy_above_hull_meV_per_atom": 14, "band_gap_eV": 0.0, "magnetic_order": "ferromagnetic"}, "notes_on_the_results": {"notes": ["Neither spin has a gap at the Fermi level in HSE06."]}, "run_times": {"this_property": ["HSE06 single point with band energies (5 atoms, 243 k-points, bands at 9 k-points, spin-polarised): 4.1 min on 16 vCPUs (AMD EPYC).", "HSE06 single point (5 atoms, 243 k-points, spin-polarised): 53 s on 16 vCPUs (AMD EPYC).", "Together these used 80 vCPU-minutes."]}}